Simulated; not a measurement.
{"what": "The passage of one Au atom through monolayer 1H-MoS₂ with O in place of both S atoms of one column.", "series": ["Metals through monolayer 1H-MoS₂ with O in place of both S atoms of one column (the metal changes)", "Au through openings in monolayer 1H-MoS₂ (the opening changes)"], "method": "Plane-wave PAW DFT in our DFT code, with a smooth cutoff about 540 eV, Gaussian smearing of 0.01 eV, a dipole correction and a search for lower electronic states at each minimum and top. Structures, and every value that names no other method, are from r²SCAN+rVV10 on Γ alone, at its own lattice constant. The values of HSE06+rVV10, rev-vdW-DF2, RPBE are single points at those structures, and not their own minima or saddles. HSE06's rVV10 has our DFT code's own fitted damping. RPBE has no dispersion. Each value under energies includes the change that r²SCAN+rVV10 gave on a Γ-centred 3×3 k-mesh. The periodic cell is neutral, with one guest, and the sheet free-standing, with no substrate, metal film or field. Energies are static, with no zero-point or thermal terms, and with collinear spin and no spin–orbit coupling.", "search": "The learned potential PET-MAD-S 1.6 proposed the structures: it dropped the atom on up to ten spots of each face (or of one, where they're alike) and put it at 16 random places in the sheet, all within 2.4 Å of the defect's middle, and relaxed 15 ways through, of which 3 had their minima relaxed in DFT. The minima and tops given here were then relaxed in r²SCAN+rVV10, with every atom free and the cell fixed, the tops by a climbing elastic band. The atom was also dropped into the widest channel in r²SCAN+rVV10 itself. The path is the lowest over all those hops, which may be joined through copies by symmetry. Hops that looked far lower than the highest weren't climbed. No path was tried on which the atom stays behind in place of one of the sheet's, so a lower route may exist.", "lab_check": "The barriers are unchecked, as we found no measured one for a metal's passage through a known opening. Against related measurements, mostly on supported sheets or bulk crystals, r²SCAN+rVV10 missed two of our marks. Taking a top under the free atom's energy plus 0.3 eV as passable, it gave 4 of 5 reported outcomes (3 of them inferred with DFT's help), but not the only one that was blocked, Au at bilayer silica. For K on graphene it gave a binding 46% (0.46 eV) stronger, and a height just over 7% lower, than those on graphite, against marks of 25% and 7%. It met our marks on 6 bond lengths in graphene's holes (1.2% off on average; 4 are EXAFS fits of N-doped carbon powders) and on adatoms' sites and magnetism (5 of 6 right, but not Co's site).", "known_errors": "The search can miss a lower path or minimum. A second one, with other random starts and twice the effort, moved 5 of 58 random cases' barriers by over 0.1 eV: one down by 0.4 eV (53%), and four up by 8 to 14%. Another learned potential led DFT to a barrier over 0.1 eV lower in 2 of 27 (by 4 to 5%), and to such a deeper minimum in 1 of 28 (by 7% of its binding). Cells about twice as large moved 10 barriers by 0.05 eV on average (1.5% of their mean, but 45% of the smallest), and their binding energies by up to 7%, though the cases that depend most on the k-mesh weren't among them. In 4 cases VASP, on the same structures, differed by up to 0.02 eV in the barrier (at most 8%) and up to 0.13 eV in the binding energy (29% of that one).", "definitions": "A minimum counts if the guest has pulled none of the sheet's atoms from its place and lies within 3.2 Å of the defect's axis, or else only where no other was found. A landing is the lowest such one that an atom dropped from that side relaxed into, which can lie within the sheet, or at which the proposed paths stopped at over 2.1 Å from the middle on that side, if the way from there has the same top. A barrier is the path's top over that landing, so it leaves out the energy to get away again afterwards. The binding energy is the free atom's and the empty sheet's, less that of the deepest minimum that counts, which needn't lie on the path. A height is over the sheet's middle plane, as that lies about the atom. The solid metal is fcc Au.", "empty_sheet": {"cell": "Mo27S52O2", "unstrained_lattice_constant_A": 3.172, "faces_are_alike": true, "widest_straight_channel_radius_to_the_nuclei_A": 1.77, "cell_moment_muB": {"r²SCAN+rVV10": 0.0, "HSE06+rVV10": 0.0, "rev-vdW-DF2": 0.0, "RPBE": 0.0}, "highest_filled_and_lowest_empty_level_from_the_upper_vacuum_eV": {"r²SCAN+rVV10": [-6.11, -4.48], "HSE06+rVV10": [-6.43, -4.36]}, "about": "This is the lowest form that was found from starts near the plain cut. One whose atoms have hopped to other sites could be lower.", "largest_move_as_the_opening_relaxed_A": 0.16}, "free_atom_moment_muB": {"r²SCAN+rVV10": 1.0, "HSE06+rVV10": 1.0, "rev-vdW-DF2": 1.0, "RPBE": 1.0}, "energies": {"barrier_from_above_eV": {"r²SCAN+rVV10": 5.47, "HSE06+rVV10": 4.95, "rev-vdW-DF2": 5.57, "RPBE": 6.23}, "binding_energy_eV": {"r²SCAN+rVV10": 0.94, "HSE06+rVV10": 0.74, "rev-vdW-DF2": 0.82, "RPBE": 0.18}, "top_over_the_free_atom_eV": {"r²SCAN+rVV10": 4.53, "HSE06+rVV10": 4.21, "rev-vdW-DF2": 4.75, "RPBE": 6.04}, "deepest_minimum_over_the_solid_metal_eV": {"r²SCAN+rVV10": 2.87}, "top_over_the_solid_metal_eV": {"r²SCAN+rVV10": 8.35}, "deepest_minimum_over_an_adatom_on_the_perfect_sheet_eV": {"r²SCAN+rVV10": 0.1, "HSE06+rVV10": 0.06, "rev-vdW-DF2": 0.08, "RPBE": 0.15}, "top_over_an_adatom_on_the_perfect_sheet_eV": {"r²SCAN+rVV10": 5.57, "HSE06+rVV10": 5.01, "rev-vdW-DF2": 5.65, "RPBE": 6.37}}, "agreement": {"barrier_from_above": "The 4 functionals span 1.28 eV (23% of r²SCAN+rVV10's value), and agree on the sign.", "binding_energy": "The 4 functionals span 0.76 eV (81% of r²SCAN+rVV10's value), and agree on the sign.", "top_over_the_free_atom": "The 4 functionals span 1.83 eV (40% of r²SCAN+rVV10's value), and agree on the sign."}, "rates": {"about": "log₁₀ of the passages a second of an atom at the upper landing, by Arrhenius's law with an assumed, and not calculated, attempt frequency of 10¹³ per second. It leaves out getting away on the far side, and the atom's leaving by easier ways.", "at_100_C": {"r²SCAN+rVV10": -60.9, "HSE06+rVV10": -53.9, "rev-vdW-DF2": -62.2, "RPBE": -71.1, "spread_in_decades": 17.3}, "at_400_C": {"r²SCAN+rVV10": -28.0, "HSE06+rVV10": -24.1, "rev-vdW-DF2": -28.7, "RPBE": -33.6, "spread_in_decades": 9.6}}, "landing_from_above": {"height_A": 3.5, "nearest_neighbours_A": {"S": [2.55, 2.56]}, "guest_hirshfeld_moment_muB": 0.57, "guest_bader_charge_e": 0.04, "largest_move_of_a_sheet_atom_A": 0.02, "cell_moment_muB": {"r²SCAN+rVV10": 1.0, "HSE06+rVV10": 1.0, "rev-vdW-DF2": 1.0, "RPBE": 1.0}, "highest_filled_and_lowest_empty_level_from_the_upper_vacuum_eV": {"r²SCAN+rVV10": [-5.32, -4.73], "HSE06+rVV10": [-5.32, -4.44]}}, "top_of_the_path": {"height_A": 0.0, "nearest_neighbours_A": {"S": [2.35, 2.35], "Mo": [2.43, 2.65, 2.73, 3.05]}, "guest_hirshfeld_moment_muB": 0.07, "guest_bader_charge_e": -0.18, "sheet_bonds_opened": ["Mo–S from 2.40 to 4.33 Å", "Mo–S from 2.40 to 4.33 Å"], "sheet_bonds_made": ["Mo–S from 3.86 to 2.50 Å", "Mo–S from 3.86 to 2.50 Å"], "largest_move_of_a_sheet_atom_A": 1.48, "cell_moment_muB": {"r²SCAN+rVV10": 1.0, "HSE06+rVV10": 1.0, "rev-vdW-DF2": 1.0, "RPBE": 1.0}, "highest_filled_and_lowest_empty_level_from_the_upper_vacuum_eV": {"r²SCAN+rVV10": [-5.49, -5.03], "HSE06+rVV10": [-5.83, -4.9]}, "energy_of_bending_the_sheet_alone_eV": 7.48}, "lower_minimum_away_from_the_opening": {"under_the_deepest_that_counts_eV": 0.08, "height_A": 3.78, "from_the_axis_A": 3.66, "nearest_neighbours_A": {"S": [2.32]}}, "path": {"about": "From above to below, in r²SCAN+rVV10, without the finer mesh. Energies count from the landing from above, and the images' include the smearing's entropy.", "steps": [{"minimum_eV": 0.0, "height_A": 3.5, "nearest_neighbours_A": {"S": [2.55, 2.56]}}, {"hop": "not climbed, as it looked far lower than the highest"}, {"minimum_eV": -0.08, "height_A": 3.79, "nearest_neighbours_A": {"S": [2.31]}}, {"hop": "climbed", "top_eV": 5.43, "images_height_A": [3.79, 3.71, 3.26, 1.36, 0.0, -1.21, -3.17, -3.7, -3.79], "images_eV": [-0.08, -0.06, 0.2, 4.58, 5.43, 4.75, 0.32, -0.05, -0.08], "images_cell_moment_muB": [1.0, 1.0, 1.0, 1.0, 1.0, 1.0, 1.0, 1.0, 1.0]}, {"minimum_eV": -0.08, "height_A": -3.79, "nearest_neighbours_A": {"S": [2.31]}}, {"hop": "not climbed, as it looked far lower than the highest"}, {"minimum_eV": 0.0, "height_A": -3.5, "nearest_neighbours_A": {"S": [2.55, 2.56]}}], "crosses_this_far_from_the_axis_A": 2.5, "higher_paths_tops_eV": [5.89, 6.1]}, "structures": {"about": "Cartesian positions in Å, from r²SCAN+rVV10, of the guest and of 24 of the sheet's atoms about its way.", "cell": [[14.276, 8.242, 0.0], [-14.276, 8.242, 0.0], [0.0, 0.0, 17.0]], "empty": ["Mo 3.14 -1.81 0.00", "Mo 1.46 0.84 0.00", "S 3.10 0.01 1.55", "S 3.10 0.01 -1.55", "Mo -1.46 0.84 0.00", "O 0.00 0.00 1.17", "O 0.00 0.00 -1.17", "S -1.56 2.68 1.55", "S -1.56 2.68 -1.55", "S 1.56 2.68 1.55", "S 1.56 2.68 -1.55", "Mo -1.57 -4.55 0.00", "S 0.00 -5.49 1.56", "S 0.00 -5.49 -1.56", "Mo -3.14 -1.81 0.00", "S -1.54 -2.69 1.55", "S -1.54 -2.69 -1.55", "Mo 1.57 -4.55 0.00", "Mo 0.00 -1.69 0.00", "S 1.54 -2.69 1.55", "S 1.54 -2.69 -1.55", "S -4.74 -2.74 -1.56", "S -3.10 0.01 1.55", "S -3.10 0.01 -1.55"], "landing_from_above": ["Au -1.79 -1.05 3.51", "Mo 3.14 -1.81 0.00", "Mo 1.47 0.85 0.00", "S 3.10 0.02 1.55", "S 3.10 0.01 -1.55", "Mo -1.46 0.85 0.00", "O 0.00 0.00 1.17", "O 0.00 0.00 -1.17", "S -1.56 2.68 1.56", "S -1.56 2.68 -1.55", "S 1.56 2.68 1.55", "S 1.56 2.68 -1.55", "Mo -1.57 -4.56 -0.01", "S 0.00 -5.49 1.55", "S 0.00 -5.49 -1.56", "Mo -3.14 -1.81 0.01", "S -1.53 -2.68 1.57", "S -1.54 -2.69 -1.55", "Mo 1.56 -4.55 0.00", "Mo 0.00 -1.69 0.00", "S 1.54 -2.69 1.56", "S 1.54 -2.69 -1.55", "S -4.74 -2.73 -1.55", "S -3.09 0.01 1.57", "S -3.10 0.01 -1.55"], "top_of_the_path": ["Au -0.59 -2.47 0.00", "Mo 3.45 -2.03 0.00", "Mo 1.57 1.47 0.00", "S 3.03 -0.01 1.50", "S 3.03 -0.01 -1.50", "Mo -1.33 0.92 0.00", "O 0.22 0.46 1.20", "O 0.22 0.46 -1.20", "S -1.53 2.72 1.54", "S -1.53 2.72 -1.54", "S 1.60 3.07 1.67", "S 1.60 3.07 -1.67", "Mo -1.86 -4.80 0.00", "S -0.07 -5.50 1.53", "S -0.07 -5.50 -1.53", "Mo -3.27 -1.98 0.00", "S -2.03 -3.11 1.75", "S -2.03 -3.12 -1.75", "Mo 1.59 -4.60 0.00", "Mo 1.23 -0.87 0.00", "S 1.70 -2.70 1.56", "S 1.70 -2.70 -1.56", "S -4.89 -2.82 -1.55", "S -2.99 -0.09 1.51", "S -2.99 -0.09 -1.51"]}, "run_times": ["relaxation with r²SCAN+rVV10 in our DFT code (3 atoms): 6 s on 8 vCPUs (AMD EPYC).", "starting structures, relaxed by the learned potential PET-MAD-S 1.6 (81 atoms): 46 s on 4 vCPUs (AMD EPYC).", "r²SCAN+rVV10 relaxations in our DFT code, with searches for lower electronic states, 11 runs (81 to 82 atoms): 117 to 555 s each on 16 vCPUs (AMD EPYC, Intel Xeon).", "a search for resting places and paths, by the learned potential PET-MAD-S 1.6 (82 atoms): 1,747 s on 8 vCPUs (AMD EPYC).", "r²SCAN+rVV10 climbing elastic band in our DFT code, with a search for lower electronic states at its top, 3 runs (82 atoms): 1,640 to 2,389 s each on 16 vCPUs (AMD EPYC).", "single points in our DFT code, with searches for lower electronic states, by r²SCAN+rVV10, rev-vdW-DF2, RPBE, 4 runs (1 to 82 atoms): 37 to 743 s each on 16 vCPUs (AMD EPYC).", "HSE06+rVV10 single point in our DFT code, started from r²SCAN+rVV10's, with searches for lower electronic states, 4 runs (1 to 82 atoms): 15 to 44 s each on one H200.", "single points in our DFT code, with searches for lower electronic states, by r²SCAN+rVV10 (81 atoms): 211 s on 16 vCPUs (AMD EPYC).", "r²SCAN+rVV10 relaxation of the solid metal in our DFT code (1 atoms): 9 s on 8 vCPUs (AMD EPYC)."]}